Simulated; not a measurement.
{"step": "Al(iPr-amd)I2* → AlI2* + iPr-amd*", "abbreviations": {"iPr-amd": "N,N'-diisopropylacetamidinate, C8H17N2"}, "face": "θ-CuAl₂(101)", "about": "Part of a network of reactions for the thermal atomic layer deposition of CuAl2 on itself. The slab was cut from the crystal at rev-vdW-DF2's lattice (a = 6.044, c = 4.870 Å), and is 6.3 Å thick, with its lowest 42% of atoms held and Al and Cu outermost. In rev-vdW-DF2 its surface energy is 20% above that of the lowest face that was tried, (001), at chemical potentials midway between those of the film's equilibria with its two neighbouring solids. In rev-vdW-DF2's tests of this slab with Cl, CO and an adatom, a finer k-mesh than the energies' moved an energy of adsorption by up to 0.03 eV (2.5%), a wider cell (where the site was the same) by 0.01 eV (1.1%), and more held layers by 0.11 eV (10.4%), where the percentages are of those energies' mean size. By rev-vdW-DF2's static energies this ending would take up more Al even at the film's Al-poor limit, so a lone fragment here binds to a face that would probably be partly covered. The film is taken to be this form of the crystal, though it may grow in another, or be amorphous.", "method": "Plane-wave PAW DFT in our DFT code. rev-vdW-DF2 made the structures and vibrations, from starts that learned potentials proposed, and r²SCAN+rVV10, optB88-vdW and RPBE are single points on those structures. optB88-vdW is close kin to rev-vdW-DF2, so their agreement shows little, and RPBE has no dispersion, so it binds large fragments too weakly. A star marks what is adsorbed. Each fragment is alone in its cell on a clean face, where a film that grows is crowded and rough. Energies are electronic, with no zero-point energy unless they say so. The slab is Al64Cu32, with its lowest 40 atoms held, in a cell of 1.88 nm² by 25 Å, with a dipole correction. Its k-mesh is 2×2 shifted for structures and 2×2 shifted for energies, which are extrapolated from a Gaussian smearing of 0.2 eV. Each energy had a search for lower electronic states. rev-vdW-DF2's also tested for a magnet, and the other methods have spin only where it found one. Wavenumbers are with the slab held still, so by the reduced mass the stretch of a bond to one of its atoms is too low, by up to about half where that atom is much the lighter. Reactants and products are each at their lowest found, and apart, from runs that aren't among those timed here. Free molecules and solids were relaxed in rev-vdW-DF2 too, in cells and meshes of their own, and each method has one cutoff for them and the slab. Atoms count as bonded within 1.22 times the sum of their covalent radii plus 0.1 Å, and hollows of different stacking aren't told apart.", "search": "The learned potential PET-MAD began 32 scans, and refined the lowest, which it also tried at 24 other places. Another learned potential climbed from 32 copies of the lowest tops. DFT tried 1 of the lowest paths, and a lower one may exist. Moves between sites and conformers are taken to be faster than the step. One calculator jumped between all these structures, which is the likely cause of any warning on its trajectory's energy.", "known_errors": ["Against 15 barriers of small molecules on Ru, Rh, Ir and NiAl, derived from measurements (three are those of functionals that match molecular beams, one of them RPBE), the mean absolute error was 0.41 eV (46% of the mean size) in rev-vdW-DF2, 0.50 (55%) in r²SCAN+rVV10, 0.35 (39%) in optB88-vdW and 0.16 (18%) in RPBE. On average rev-vdW-DF2 put the 7 from the gas 0.56 eV (77%) too low, the 5 splittings on the surface 0.29 eV (31%) too low and the 3 recombinations 0.28 eV (22%) too high. In rev-vdW-DF2, 29 differences between them of over 0.2 eV (0.87 on average) were 58% off, and 86% had the right sign. So rev-vdW-DF2 missed our pass mark (0.2 eV and 25%, with differences under 50% off and 85% right in sign). RPBE met it. Trends between faces are barely tested. No measured case had a halogen, a precursor or a large ligand, or was on Mo or a silicide.", "In all 26 whole reactions that were checked against tabulated enthalpies (of metal halides, carbonyls and RuO₄), all four methods put the way from the gaseous precursor to the film too far uphill, by a mean 1.6 to 1.9 eV a molecule (47% to 57% of the mean size). Their spread doesn't show this error, and how it's shared among the steps is unknown.", "A random 162 steps were searched again on PET-MAD alone, about three times as hard and from another seed. In rev-vdW-DF2 its top was over 0.1 eV lower (about 14% of a typical barrier) in 24, and that much higher in 11. Only 10 of the lower ones were converged saddles that lead to the products, and those were at most 0.5 eV lower.", "As a test of the program alone, VASP made r²SCAN+rVV10 single points on the same structures for 1099 steps of smaller fragments without spin. Its barriers differed from our DFT code's by a mean 0.004 eV (0.6% of their mean size), and by at most 0.03."], "outcome": "The top is a saddle that was converged on DFT's forces, with a negative curvature along its mode. DFT relaxations from its two sides gave the structures before and after it. Those could stop at 0.05 eV/Å, so either may be a shelf and no true minimum.", "top_above_the_reactants_eV": {"rev-vdW-DF2": 0.34, "r²SCAN+rVV10": 0.43, "optB88-vdW": 0.3, "RPBE": 0.27, "range": "0.16 eV, 48% of their mean size (0.13 eV without RPBE)"}, "top_above_the_free_molecule_eV": {"rev-vdW-DF2": -1.01, "r²SCAN+rVV10": -1.08, "optB88-vdW": -1.16, "RPBE": 0.96, "range": "2.12 eV, 201% of their mean size (0.15 eV without RPBE)", "signs": "differ, but only by RPBE's"}, "reaction_energy_eV": {"rev-vdW-DF2": 0.18, "r²SCAN+rVV10": 0.19, "optB88-vdW": 0.22, "RPBE": 0.0, "range": "0.22 eV, 149% of their mean size (0.04 eV without RPBE)", "signs": "too near zero to tell"}, "rates": {"about": "By transition-state theory, at kT/h over the highest in free energy of the top and the two sides, with no tunnelling, diffusion or count of equivalent paths. Where two fragments meet, a constant is per site, and is to be multiplied by both coverages. The adsorbate's atoms vibrate harmonically on a rigid slab, with imaginary modes and those under 50 cm⁻¹ raised to that, which understates the entropy of what is loosely bound.", "°C": [200, 300, 400], "forward": {"rev-vdW-DF2_zero_point_change_to_the_top_eV": -0.04, "rev-vdW-DF2_prefactor_over_the_top_at_300_°C_per_s": "8.1e+12", "log10_rate_constant_per_s": {"rev-vdW-DF2": [9.7, 10.3, 10.7], "r²SCAN+rVV10": [8.7, 9.5, 10.0], "optB88-vdW": [10.1, 10.6, 11.0], "RPBE": [10.4, 10.9, 11.2], "range": [1.7, 1.4, 1.2], "range_without_RPBE": [1.4, 1.1, 1.0]}}, "backward": {"rev-vdW-DF2_zero_point_change_to_the_top_eV": 0.02, "rev-vdW-DF2_prefactor_over_the_top_at_300_°C_per_s": "3.5e+11", "log10_rate_constant_per_s": {"rev-vdW-DF2": [9.7, 10.0, 10.3], "r²SCAN+rVV10": [8.8, 9.3, 9.6], "optB88-vdW": [10.6, 10.7, 10.8], "RPBE": [8.5, 9.0, 9.4], "range": [2.1, 1.7, 1.4], "range_without_RPBE": [1.8, 1.4, 1.2]}}, "from_the_gas": {"about": "Of an ideal gas that is trapped at every collision, and then either leaves or takes this step, on 15 sites a nm².", "collisions_per_site_and_s_at_10_Pa": [3900.0, 3600.0, 3300.0], "log10_chance_per_collision": {"rev-vdW-DF2": [0.0, 0.0, -0.2], "r²SCAN+rVV10": [0.0, 0.0, -0.1], "optB88-vdW": [0.0, 0.0, 0.0], "RPBE": [-17.9, -15.9, -14.5], "range": [17.9, 15.9, 14.5], "range_without_RPBE": [0.0, 0.0, 0.2]}}}, "in_rev-vdW-DF2": {"apart": {"Al(iPr-amd)I2*": "Al to 1 Al and 1 Cu; N to 1 Al; I to 1 Al", "AlI2*": "Al to 1 Al and 1 Cu; I to 1 Al", "iPr-amd*": "C to 1 Al; N to 1 Al and 1 Cu; N to 1 Al"}, "along_the_path": {"before": {"eV_against_the_top_on_the_structures_mesh": -0.3, "parting_Al1–N7_Å": 2.02, "bonded": "Al to 1 Al and 1 Cu; N to 1 Al (×2); I to 1 Al"}, "top": {"eV_against_the_top_on_the_structures_mesh": 0.0, "parting_Al1–N7_Å": 3.04, "bonded": "Al to 1 Al and 1 Cu; C to 1 Al; N to 1 Al (×2); I to 1 Al"}, "after": {"eV_against_the_top_on_the_structures_mesh": -0.22, "parting_Al1–N7_Å": 4.3, "bonded": "Al to 1 Al and 1 Cu; C to 1 Al; N to 1 Al (×2); I to 1 Al"}}, "at_the_top": {"bonds_to_the_slab_Å": {"Al1–Cu(s)": [2.33], "Al1–Al(s)": [2.83], "C6–Al(s)": [2.42], "N7–Al(s)": [2.0], "N18–Al(s)": [1.97], "I29–Al(s)": [2.9]}, "own_bonds_Å": {"C2–C6": 1.5, "C6–N7": 1.35, "N7–C8": 1.47, "C8–C10": 1.53, "C8–C14": 1.54, "C6–N18": 1.33, "N18–C19": 1.47, "C19–C21": 1.53, "C19–C25": 1.53, "Al1–I29": 2.68, "Al1–I30": 2.54}, "bader_charge_e": -0.87, "bader_charges_e": {"Al1": 1.49, "C2": 0.02, "C6": 0.96, "N7": -1.35, "C8": 0.36, "C10": 0.01, "C14": 0.02, "N18": -1.36, "C19": 0.35, "C21": 0.02, "C25": 0.02, "I29": -0.69, "I30": -0.7}, "work_function_eV": {"clean": 4.58, "with_it": 4.18}, "d_band_centre_of_the_bonded_atoms_when_clean_eV": -3.3, "largest_move_of_a_slab_atom_Å": 0.58, "wavenumbers_cm-1": "54i 21 30 32 49 55 69 73 82 88 100 108 116 133 136 148 164 179 207 224 245 255 256 279 310 331 363 365 384 419 428 455 580 588 681 777 790 857 897 902 911 921 922 987 1010 1063 1097 1115 1126 1128 1147 1207 1293 1300 1319 1326 1341 1347 1348 1366 1369 1399 1417 1418 1425 1426 1429 1437 1444 1447 1452 1465 1496 2801 2879 2920 2937 2943 2952 2969 2989 3001 3001 3007 3015 3017 3022 3033 3045 3106", "structure_Å": "Al1 0.00 0.00 1.85; C2 1.38 -3.41 4.43; H3 2.41 -3.33 4.78; H4 1.00 -4.42 4.68; H5 0.77 -2.68 4.97; C6 1.27 -3.17 2.95; N7 0.10 -3.00 2.29; C8 -1.21 -3.47 2.77; H9 -1.92 -3.08 2.01; C10 -1.30 -4.99 2.75; H11 -2.33 -5.33 2.96; H12 -0.64 -5.44 3.50; H13 -1.01 -5.39 1.76; C14 -1.68 -2.93 4.13; H15 -1.38 -1.88 4.28; H16 -2.78 -2.97 4.17; H17 -1.29 -3.53 4.96; N18 2.29 -3.06 2.11; C19 3.71 -3.15 2.45; H20 4.22 -3.11 1.47; C21 4.11 -4.51 3.05; H22 3.67 -5.33 2.47; H23 3.80 -4.62 4.10; H24 5.20 -4.62 3.01; C25 4.24 -1.96 3.25; H26 5.34 -2.03 3.32; H27 3.99 -1.01 2.76; H28 3.84 -1.92 4.28; I29 -2.58 0.33 2.52; I30 1.21 0.48 4.04; Cu(s) 0.62 -0.53 -0.33; Al(s) 0.51 2.05 -0.04; Al(s) 1.09 -2.84 0.57; Al(s) -3.96 0.48 -0.03"}}, "notes": ["Whatever has over nine atoms other than H is in a wider cell than the rest. Each energy is taken against its own cell's clean slab.", "In RPBE the reactant lies above the free molecule at this structure, so that method's rates here mean little.", "No barrier was sought between the gas and its adsorbed state."], "run_times": ["a search for a fragment's poses with the learned potential PET-MAD (126 atoms): 1,521 s on 16 vCPUs (Intel Xeon).", "a search for a step's saddles with the learned potential PET-MAD (126 atoms): 1,426 s on 16 vCPUs (AMD EPYC).", "rev-vdW-DF2 search for a saddle and its ends in our DFT code, with the learned potential PET-MAD choosing the steps (126 atoms): 561 s on 16 vCPUs (AMD EPYC).", "rev-vdW-DF2 relaxation of a slab in our DFT code (96 atoms): 142 s on 16 vCPUs (Intel Xeon).", "rev-vdW-DF2 single point on a slab in our DFT code, with a search for lower electronic states, 3 runs (96 to 126 atoms): 40 to 213 s each on 16 vCPUs (Intel Xeon).", "r²SCAN+rVV10 single point on a slab in our DFT code, with a search for lower electronic states, 2 runs (96 to 126 atoms): 136 to 153 s each on 16 vCPUs (AMD EPYC, Intel Xeon).", "optB88-vdW single point on a slab in our DFT code, with a search for lower electronic states, 2 runs (96 to 126 atoms): 31 to 52 s each on 16 vCPUs (AMD EPYC).", "RPBE single point on a slab in our DFT code, with a search for lower electronic states, 2 runs (96 to 126 atoms): 27 to 60 s each on 16 vCPUs (AMD EPYC, Intel Xeon).", "searches for saddles and their ends with a learned potential, and not DFT (126 atoms): 29 s on one shared H100.", "rev-vdW-DF2 force constants of an adsorbate by finite differences in our DFT code, 5 runs (126 atoms): 797 to 2,349 s each on 16 vCPUs (AMD EPYC, Intel Xeon)."]}